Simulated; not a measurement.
{"formula": "RbK2Mn2F7", "space_group": "I4/mmm", "property": "band gap", "method": {"name": "HSE06, without phonons or spin–orbit coupling", "program": "dft", "known_error": "We have no test on such salts of divalent manganese, and in our tests on ten ionic halides without moments, to which it gave 4 to 6 eV, HSE06 was 1.1 to 2.6 eV narrower than the measured band gap."}, "notes": ["Whether the gap is direct is judged in the zone of the magnetic cell, which is twice as large as the crystal's primitive cell and folds its bands.", "Excitations within a partly filled d shell can absorb light far below this gap.", "The remaining notes are on the crystal's structure and ground state.", "r²SCAN+U can choose the wrong magnetic order, or give one to a crystal that really has none."], "values": {"band_gap_eV": 5.14, "gap_type": "indirect", "least_direct_gap_eV": 5.2, "sizes_of_the_largest_moments_within_atomic_spheres_μB": {"Mn": 4.23}}, "structure": {"cell": {"a": 4.213, "c": 21.635}, "sites": [["Rb", "2a", 0, 0, 0], ["K", "4e", 0, 0, 0.1855], ["Mn", "4e", 0, 0, 0.4008], ["F", "2b", 0, 0, 0.5], ["F", "4e", 0, 0, 0.3044], ["F", "8g", 0, 0.5, 0.0986]], "relaxed_in": "r²SCAN+U (U = 1.7 eV on Mn)", "starting_structure": "a calculated one from the Materials Project"}, "ground_state": {"method": "r²SCAN+U", "program": "dft", "energy_above_hull_meV_per_atom": 0, "band_gap_eV": 4.11, "magnetic_order": "antiferromagnetic"}, "run_times": {"this_property": ["HSE06 single point with band energies (24 atoms, 20 k-points, bands at 6 k-points, spin-polarised): 63 s on 16 vCPUs (AMD EPYC)."]}}